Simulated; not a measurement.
{"material": "amorphous Tm₀.₉Y₀.₁O₁.₅ on GaN", "family": "amorphous insulators on GaN and silicon carbide", "design": {"channel": "GaN", "host": "Tm", "guest": "Y", "share": 0.1, "nitrogen": 0}, "what": "one periodic stack of amorphous Tm₀.₉Y₀.₁O₁.₅ and GaN(0001), with two interfaces", "formula": "Ga120Tm36Y4H18N120O69", "method": "Quenched from the melt with the learned potential PET-MAD, and partly relaxed in r²SCAN (our DFT code) with the channel's inner planes held. The barriers use this stack's line-up, HSE06 edges for the channel, and dielectric-dependent PBE0 edges for the vibrating glass. The channel is two mirrored halves, whose backs are capped with hydrogen and face each other across a gap.", "check_against_measurements": {"summary": "Barriers for holes were compared with 18 photoemission values from three groups, mostly of simple oxides on GaN. A change of insulator within one group's values was 0.63 eV off, against 1.03 eV for predicting no change, but among the metal oxides alone it was hardly better than predicting no change. Barriers for electrons failed the same check (1.6 eV off, no better than no change), and oxynitrides, the interface's own dipole and the other properties are unchecked.", "properties": {"barrier for holes": {"bar": "missed, with an error in a change of 0.63 eV, where 0.5 was allowed and predicting no change gives 1.03", "least_change_taken_as_resolved": "0.65 eV"}}, "failed": {"barrier for electrons": "an error in a change of 1.63 eV, against a bar of 0.50 and 1.60 for predicting no change"}}, "known_limit": "Against 12 measured cases on GaN and SiC, ten of this method's conduction edges were within about 0.8 eV, as often high as low. MgO's was about 3 eV too low, and that of an oxide of Al and Ti 1.5 eV too high. So a change in the barrier for electrons between insulators was no better than predicting none. Where our DFT code holds a lanthanide's 4f shell in the core, it uses pslibrary's PAW files with an added f projector. That projector was set by agreement with VASP, so a repeat in VASP isn't wholly independent.", "caveats": ["The learned potential treated Tm as Lu. DFT has Tm with its 4f shell in the core, so the edges leave out any 4f levels.", "By our own rule, a cell is partly crystallised if its cations' strongest Bragg peak is over half a perfect crystal's. Glassy ones have 0.15 to 0.4 of it, and some lie between.", "The hybrid's gaps of these glasses can miss those of real films by about 2 eV either way. Silica's is 9.9 eV against a measured 8.9 (Afanas'ev and Stesmans, 2000), and MgO's barriers on GaN are 2.3 eV for holes and 0.1 for electrons, against a measured 1.2 and 2.8 (Supardan and colleagues, 2019)."], "quench_ps": 13.8, "partly_crystallised": false, "strongest_bragg_peak_of_the_cations": 0.374, "barriers_ev": {"electrons": 1.476, "holes": 1.184}, "r2scan_gap_at_one_k_point_ev": 2.321, "largest_force_left_ev_angstrom": 0.066, "structure_from_learned_potential": {"lattice_angstrom": [[9.567, 5.524, 0.0], [-9.567, 5.524, 0.0], [0.0, 0.0, 45.09]], "sites_fractional": [["Ga", 0.0042, 0.5015, 0.6221], ["Ga", 0.1639, 0.8313, 0.6193], ["Ga", 0.0001, 0.9989, 0.6236], ["Ga", 0.1725, 0.3373, 0.6238], ["Ga", 0.3351, 0.6753, 0.6219], ["Ga", 0.3345, 0.1663, 0.6211], ["Ga", 0.5007, 0.5075, 0.6226], ["Ga", 0.6695, 0.8392, 0.6232], ["Ga", 0.5065, 0.0061, 0.6216], ["Ga", 0.6697, 0.3354, 0.6207], ["Ga", 0.8347, 0.6669, 0.6227], ["Ga", 0.8417, 0.1705, 0.6195], ["N", 0.1668, 0.6662, 0.6067], ["N", 0.3361, 0.0004, 0.6078], ["N", 0.1668, 0.1681, 0.6089], ["N", 0.3349, 0.5055, 0.6088], ["N", 0.5045, 0.8385, 0.6078], ["N", 0.501, 0.3387, 0.6085], ["N", 0.6688, 0.6707, 0.6092], ["N", 0.8364, 0.9995, 0.6076], ["N", 0.6722, 0.1705, 0.6072], ["N", 0.8369, 0.5029, 0.6079], ["N", 0.9974, 0.8334, 0.6074], ["N", 0.0085, 0.3378, 0.6074], ["Ga", 0.1666, 0.6659, 0.564], ["Ga", 0.334, 0.0001, 0.5643], ["Ga", 0.1659, 0.1668, 0.5651], ["Ga", 0.3332, 0.5004, 0.565], ["Ga", 0.5009, 0.8339, 0.5646], ["Ga", 0.5001, 0.3345, 0.5647], ["Ga", 0.6671, 0.6674, 0.5652], ["Ga", 0.8337, 0.999, 0.5646], ["Ga", 0.6672, 0.1669, 0.5641], ["Ga", 0.8344, 0.5009, 0.5646], ["Ga", 0.999, 0.8335, 0.5644], ["Ga", 0.0019, 0.3345, 0.5644], ["N", 0.0, 0.5, 0.5505], ["N", 0.1667, 0.8333, 0.5505], ["N", 0.0, 0.0, 0.5505], ["N", 0.1667, 0.3333, 0.5505], ["N", 0.3333, 0.6667, 0.5505], ["N", 0.3333, 0.1667, 0.5505], ["N", 0.5, 0.5, 0.5505], ["N", 0.6667, 0.8333, 0.5505], ["N", 0.5, 0.0, 0.5505], ["N", 0.6667, 0.3333, 0.5505], ["N", 0.8333, 0.6667, 0.5505], ["N", 0.8333, 0.1667, 0.5505], ["Ga", 0.0, 0.5, 0.5071], ["Ga", 0.1667, 0.8333, 0.5071], ["Ga", 0.0, 0.0, 0.5071], ["Ga", 0.1667, 0.3333, 0.5071], ["Ga", 0.3333, 0.6667, 0.5071], ["Ga", 0.3333, 0.1667, 0.5071], ["Ga", 0.5, 0.5, 0.5071], ["Ga", 0.6667, 0.8333, 0.5071], ["Ga", 0.5, 0.0, 0.5071], ["Ga", 0.6667, 0.3333, 0.5071], ["Ga", 0.8333, 0.6667, 0.5071], ["Ga", 0.8333, 0.1667, 0.5071], ["N", 0.1667, 0.6667, 0.4929], ["N", 0.3333, 1.0, 0.4929], ["N", 0.1667, 0.1667, 0.4929], ["N", 0.3333, 0.5, 0.4929], ["N", 0.5, 0.8333, 0.4929], ["N", 0.5, 0.3333, 0.4929], ["N", 0.6667, 0.6667, 0.4929], ["N", 0.8333, 1.0, 0.4929], ["N", 0.6667, 0.1667, 0.4929], ["N", 0.8333, 0.5, 0.4929], ["N", 0.0, 0.8333, 0.4929], ["N", 1.0, 0.3333, 0.4929], ["Ga", 0.1667, 0.6667, 0.4495], ["Ga", 0.3333, 1.0, 0.4495], ["Ga", 0.1667, 0.1667, 0.4495], ["Ga", 0.3333, 0.5, 0.4495], ["Ga", 0.5, 0.8333, 0.4495], ["Ga", 0.5, 0.3333, 0.4495], ["Ga", 0.6667, 0.6667, 0.4495], ["Ga", 0.8333, 1.0, 0.4495], ["Ga", 0.6667, 0.1667, 0.4495], ["Ga", 0.8333, 0.5, 0.4495], ["Ga", 0.0, 0.8333, 0.4495], ["Ga", 1.0, 0.3333, 0.4495], ["N", 0.0, 0.5, 0.4353], ["N", 0.1667, 0.8333, 0.4353], ["N", 0.0, 0.0, 0.4353], ["N", 0.1667, 0.3333, 0.4353], ["N", 0.3333, 0.6667, 0.4353], ["N", 0.3333, 0.1667, 0.4353], ["N", 0.5, 0.5, 0.4353], ["N", 0.6667, 0.8333, 0.4353], ["N", 0.5, 0.0, 0.4353], ["N", 0.6667, 0.3333, 0.4353], ["N", 0.8333, 0.6667, 0.4353], ["N", 0.8333, 0.1667, 0.4353], ["Ga", 0.0, 0.5, 0.3919], ["Ga", 0.1667, 0.8333, 0.3919], ["Ga", 0.0, 0.0, 0.3919], ["Ga", 0.1667, 0.3333, 0.3919], ["Ga", 0.3333, 0.6667, 0.3919], ["Ga", 0.3333, 0.1667, 0.3919], ["Ga", 0.5, 0.5, 0.3919], ["Ga", 0.6667, 0.8333, 0.3919], ["Ga", 0.5, 0.0, 0.3919], ["Ga", 0.6667, 0.3333, 0.3919], ["Ga", 0.8333, 0.6667, 0.3919], ["Ga", 0.8333, 0.1667, 0.3919], ["N", 0.1667, 0.6667, 0.3777], ["N", 0.3333, 1.0, 0.3777], ["N", 0.1667, 0.1667, 0.3777], ["N", 0.3333, 0.5, 0.3777], ["N", 0.5, 0.8333, 0.3777], ["N", 0.5, 0.3333, 0.3777], ["N", 0.6667, 0.6667, 0.3777], ["N", 0.8333, 1.0, 0.3777], ["N", 0.6667, 0.1667, 0.3777], ["N", 0.8333, 0.5, 0.3777], ["N", 0.0, 0.8333, 0.3777], ["N", 1.0, 0.3333, 0.3777], ["H", 0.3333, 1.0, 0.355], ["H", 0.1667, 0.1667, 0.355], ["H", 0.3333, 0.5, 0.355], ["H", 0.5, 0.8333, 0.355], ["H", 0.6667, 0.6667, 0.355], ["H", 0.6667, 0.1667, 0.355], ["H", 0.8333, 0.5, 0.355], ["H", 0.0, 0.8333, 0.355], ["H", 1.0, 0.3333, 0.355], ["Ga", 0.997, 0.5034, 0.9982], ["Ga", 0.1653, 0.8415, 0.0001], ["Ga", 0.9988, 0.0065, 0.9999], ["Ga", 0.1665, 0.3386, 0.999], ["Ga", 0.3334, 0.6728, 0.0088], ["Ga", 0.3357, 0.1748, 0.9989], ["Ga", 0.5035, 0.5077, 0.0017], ["Ga", 0.6655, 0.836, 0.0025], ["Ga", 0.4928, 0.0005, 0.9982], ["Ga", 0.668, 0.337, 0.0016], ["Ga", 0.8327, 0.6704, 0.0005], ["Ga", 0.8315, 0.1699, 0.9984], ["N", 0.1642, 0.671, 0.0137], ["N", 0.3321, 0.0068, 0.014], ["N", 0.1695, 0.1745, 0.0139], ["N", 0.3329, 0.5043, 0.0148], ["N", 0.4988, 0.8388, 0.0161], ["N", 0.5, 0.3382, 0.0145], ["N", 0.6679, 0.6709, 0.0159], ["N", 0.8327, 0.0059, 0.0144], ["N", 0.6635, 0.1657, 0.0136], ["N", 0.8346, 0.5045, 0.015], ["N", 0.9981, 0.839, 0.0147], ["N", 0.9985, 0.3372, 0.013], ["Ga", 0.1637, 0.6669, 0.0582], ["Ga", 0.3337, 0.0014, 0.0572], ["Ga", 0.1675, 0.1674, 0.0571], ["Ga", 0.3331, 0.4983, 0.0586], ["Ga", 0.5018, 0.8362, 0.0591], ["Ga", 0.4997, 0.333, 0.0577], ["Ga", 0.6675, 0.667, 0.0583], ["Ga", 0.8343, 0.0017, 0.0575], ["Ga", 0.6666, 0.166, 0.057], ["Ga", 0.8336, 0.5007, 0.0577], ["Ga", 0.9994, 0.8342, 0.0575], ["Ga", 0.9994, 0.3335, 0.0567], ["N", 0.0, 0.5, 0.0718], ["N", 0.1667, 0.8333, 0.0718], ["N", 0.0, 0.0, 0.0718], ["N", 0.1667, 0.3333, 0.0718], ["N", 0.3333, 0.6667, 0.0718], ["N", 0.3333, 0.1667, 0.0718], ["N", 0.5, 0.5, 0.0718], ["N", 0.6667, 0.8333, 0.0718], ["N", 0.5, 0.0, 0.0718], ["N", 0.6667, 0.3333, 0.0718], ["N", 0.8333, 0.6667, 0.0718], ["N", 0.8333, 0.1667, 0.0718], ["Ga", 0.0, 0.5, 0.1152], ["Ga", 0.1667, 0.8333, 0.1152], ["Ga", 0.0, 0.0, 0.1152], ["Ga", 0.1667, 0.3333, 0.1152], ["Ga", 0.3333, 0.6667, 0.1152], ["Ga", 0.3333, 0.1667, 0.1152], ["Ga", 0.5, 0.5, 0.1152], ["Ga", 0.6667, 0.8333, 0.1152], ["Ga", 0.5, 0.0, 0.1152], ["Ga", 0.6667, 0.3333, 0.1152], ["Ga", 0.8333, 0.6667, 0.1152], ["Ga", 0.8333, 0.1667, 0.1152], ["N", 0.1667, 0.6667, 0.1294], ["N", 0.3333, 1.0, 0.1294], ["N", 0.1667, 0.1667, 0.1294], ["N", 0.3333, 0.5, 0.1294], ["N", 0.5, 0.8333, 0.1294], ["N", 0.5, 0.3333, 0.1294], ["N", 0.6667, 0.6667, 0.1294], ["N", 0.8333, 1.0, 0.1294], ["N", 0.6667, 0.1667, 0.1294], ["N", 0.8333, 0.5, 0.1294], ["N", 0.0, 0.8333, 0.1294], ["N", 1.0, 0.3333, 0.1294], ["Ga", 0.1667, 0.6667, 0.1728], ["Ga", 0.3333, 1.0, 0.1728], ["Ga", 0.1667, 0.1667, 0.1728], ["Ga", 0.3333, 0.5, 0.1728], ["Ga", 0.5, 0.8333, 0.1728], ["Ga", 0.5, 0.3333, 0.1728], ["Ga", 0.6667, 0.6667, 0.1728], ["Ga", 0.8333, 1.0, 0.1728], ["Ga", 0.6667, 0.1667, 0.1728], ["Ga", 0.8333, 0.5, 0.1728], ["Ga", 0.0, 0.8333, 0.1728], ["Ga", 1.0, 0.3333, 0.1728], ["N", 0.0, 0.5, 0.187], ["N", 0.1667, 0.8333, 0.187], ["N", 0.0, 0.0, 0.187], ["N", 0.1667, 0.3333, 0.187], ["N", 0.3333, 0.6667, 0.187], ["N", 0.3333, 0.1667, 0.187], ["N", 0.5, 0.5, 0.187], ["N", 0.6667, 0.8333, 0.187], ["N", 0.5, 0.0, 0.187], ["N", 0.6667, 0.3333, 0.187], ["N", 0.8333, 0.6667, 0.187], ["N", 0.8333, 0.1667, 0.187], ["Ga", 0.0, 0.5, 0.2304], ["Ga", 0.1667, 0.8333, 0.2304], ["Ga", 0.0, 0.0, 0.2304], ["Ga", 0.1667, 0.3333, 0.2304], ["Ga", 0.3333, 0.6667, 0.2304], ["Ga", 0.3333, 0.1667, 0.2304], ["Ga", 0.5, 0.5, 0.2304], ["Ga", 0.6667, 0.8333, 0.2304], ["Ga", 0.5, 0.0, 0.2304], ["Ga", 0.6667, 0.3333, 0.2304], ["Ga", 0.8333, 0.6667, 0.2304], ["Ga", 0.8333, 0.1667, 0.2304], ["N", 0.1667, 0.6667, 0.2446], ["N", 0.3333, 1.0, 0.2446], ["N", 0.1667, 0.1667, 0.2446], ["N", 0.3333, 0.5, 0.2446], ["N", 0.5, 0.8333, 0.2446], ["N", 0.5, 0.3333, 0.2446], ["N", 0.6667, 0.6667, 0.2446], ["N", 0.8333, 1.0, 0.2446], ["N", 0.6667, 0.1667, 0.2446], ["N", 0.8333, 0.5, 0.2446], ["N", 0.0, 0.8333, 0.2446], ["N", 1.0, 0.3333, 0.2446], ["H", 0.3333, 1.0, 0.2672], ["H", 0.1667, 0.1667, 0.2672], ["H", 0.3333, 0.5, 0.2672], ["H", 0.5, 0.8333, 0.2672], ["H", 0.6667, 0.6667, 0.2672], ["H", 0.6667, 0.1667, 0.2672], ["H", 0.8333, 0.5, 0.2672], ["H", 0.0, 0.8333, 0.2672], ["H", 1.0, 0.3333, 0.2672], ["O", 0.0625, 0.0298, 0.8333], ["O", 0.4352, 0.2803, 0.7796], ["Tm", 0.005, 0.3218, 0.6891], ["O", 0.011, 0.6863, 0.7783], ["Tm", 0.4836, 0.4591, 0.7504], ["O", 0.1225, 0.5371, 0.8412], ["O", 0.1493, 0.8504, 0.9602], ["O", 0.5154, 0.0495, 0.7626], ["O", 0.7746, 0.3909, 0.7764], ["O", 0.8924, 0.1575, 0.7756], ["O", 0.9862, 0.5154, 0.9579], ["Tm", 0.0369, 0.8588, 0.8052], ["O", 0.6233, 0.8638, 0.7956], ["O", 0.1436, 0.1256, 0.7712], ["Tm", 0.8292, 0.6234, 0.7514], ["Tm", 0.6144, 0.3712, 0.8079], ["O", 0.9936, 0.4784, 0.6627], ["Tm", 0.6351, 0.1965, 0.8645], ["O", 0.7789, 0.8627, 0.848], ["Tm", 0.8379, 0.0267, 0.8153], ["O", 0.6648, 0.4942, 0.7161], ["O", 0.6683, 0.3403, 0.9612], ["Tm", 0.0956, 0.4826, 0.8849], ["O", 0.3462, 0.1912, 0.9566], ["O", 0.2568, 0.9813, 0.7952], ["O", 0.4984, 0.5225, 0.6655], ["Tm", 0.1751, 0.1514, 0.6893], ["O", 0.9218, 0.28, 0.9001], ["O", 0.1506, 0.4703, 0.7216], ["Tm", 0.6433, 0.9902, 0.9365], ["O", 0.5469, 0.0241, 0.8968], ["Tm", 0.3262, 0.8627, 0.8955], ["Tm", 0.4287, 0.9598, 0.809], ["Tm", 0.285, 0.5677, 0.8107], ["O", 0.9419, 0.5355, 0.8994], ["O", 0.0645, 0.0768, 0.9022], ["Y", 0.1237, 0.3186, 0.7593], ["Tm", 0.3347, 0.5748, 0.6944], ["O", 0.6596, 0.8522, 0.9058], ["Tm", 0.2645, 0.1793, 0.8147], ["O", 0.4765, 0.1762, 0.8334], ["Tm", 0.0265, 0.2091, 0.9287], ["O", 0.3365, 0.7618, 0.7211], ["O", 0.1452, 0.8788, 0.9], ["Tm", 0.6877, 0.7083, 0.9321], ["O", 0.8275, 0.673, 0.96], ["O", 0.776, 0.3888, 0.8409], ["O", 0.8469, 0.7241, 0.9018], ["Tm", 0.5027, 0.3462, 0.6829], ["O", 0.2692, 0.6607, 0.9109], ["O", 0.3283, 0.7547, 0.784], ["O", 0.1905, 0.3445, 0.6662], ["Tm", 0.7839, 0.5478, 0.8719], ["Tm", 0.8324, 0.4717, 0.6889], ["Tm", 0.7372, 0.1982, 0.7553], ["O", 0.0126, 0.0396, 0.96], ["O", 0.4709, 0.6558, 0.8412], ["Tm", 0.8257, 0.3566, 0.9306], ["O", 0.6542, 0.5632, 0.7809], ["O", 0.47, 0.9662, 0.9588], ["O", 0.1472, 0.8113, 0.6595], ["Tm", 0.3394, 0.5307, 0.9324], ["O", 0.2762, 0.3646, 0.8291], ["O", 0.6935, 0.0723, 0.838], ["Tm", 0.3148, 0.0962, 0.7529], ["O", 0.6745, 0.8527, 0.6648], ["Tm", 0.1688, 0.0246, 0.936], ["O", 0.8663, 0.1648, 0.6594], ["Tm", 0.9944, 0.6927, 0.9324], ["O", 0.3374, 0.7052, 0.6619], ["O", 0.5222, 0.0199, 0.6632], ["O", 0.358, 0.2821, 0.7201], ["Tm", 0.6638, 0.7033, 0.8148], ["Tm", 0.5092, 0.8268, 0.7535], ["Y", 0.3283, 0.8861, 0.685], ["O", 0.088, 0.4756, 0.7817], ["O", 0.664, 0.3373, 0.6613], ["Tm", 0.8957, 0.9913, 0.7466], ["O", 0.6467, 0.8302, 0.9629], ["Tm", 0.1505, 0.6416, 0.7494], ["O", 0.6532, 0.3472, 0.9001], ["Y", 0.5876, 0.8709, 0.8633], ["O", 0.0129, 0.9858, 0.6645], ["O", 0.8028, 0.2739, 0.7114], ["Y", 0.9568, 0.5162, 0.8122], ["Tm", 0.4158, 0.4703, 0.8641], ["O", 0.9366, 0.7052, 0.8394], ["O", 0.0264, 0.1702, 0.7184], ["O", 0.5041, 0.5198, 0.9611], ["Tm", 0.6984, 0.0407, 0.6852], ["O", 0.3411, 0.1686, 0.6619], ["O", 0.6076, 0.5085, 0.8424], ["Tm", 0.9743, 0.9037, 0.8736], ["O", 0.1788, 0.369, 0.9585], ["O", 0.8506, 0.8005, 0.7229], ["Tm", 0.0094, 0.8172, 0.6902], ["O", 0.8636, 0.8628, 0.7863], ["O", 0.2026, 0.9759, 0.7133], ["Tm", 0.524, 0.3592, 0.9358], ["O", 0.7033, 0.9815, 0.7304], ["O", 0.3794, 0.8603, 0.8514], ["O", 0.231, 0.398, 0.8975], ["O", 0.8279, 0.6567, 0.6648], ["O", 0.8279, 0.1737, 0.9562], ["O", 0.5189, 0.5267, 0.9072], ["Tm", 0.6761, 0.6947, 0.6912], ["O", 0.3358, 0.4884, 0.7715], ["O", 0.9833, 0.6344, 0.7187], ["O", 0.5156, 0.6517, 0.7239]]}, "structure_after_r2scan": {"lattice_angstrom": [[9.567, 5.524, 0.0], [-9.567, 5.524, 0.0], [0.0, 0.0, 45.09]], "sites_fractional": [["Ga", 0.003, 0.4972, 0.6227], ["Ga", 0.1642, 0.8274, 0.6192], ["Ga", 0.9993, 0.9942, 0.6233], ["Ga", 0.1716, 0.3326, 0.6237], ["Ga", 0.3344, 0.6701, 0.6216], ["Ga", 0.3334, 0.1625, 0.6207], ["Ga", 0.4999, 0.503, 0.6224], ["Ga", 0.6687, 0.8348, 0.6227], ["Ga", 0.505, 0.0019, 0.6219], ["Ga", 0.6696, 0.3317, 0.6208], ["Ga", 0.8342, 0.6619, 0.6227], ["Ga", 0.8405, 0.1657, 0.6192], ["N", 0.166, 0.6615, 0.6067], ["N", 0.3357, 0.9969, 0.6076], ["N", 0.1658, 0.1641, 0.6085], ["N", 0.3342, 0.5009, 0.6086], ["N", 0.5034, 0.8348, 0.6077], ["N", 0.5011, 0.3352, 0.6083], ["N", 0.6685, 0.6665, 0.609], ["N", 0.8358, 0.9952, 0.6072], ["N", 0.6709, 0.1661, 0.6073], ["N", 0.8366, 0.4986, 0.6078], ["N", 0.9973, 0.8289, 0.6074], ["N", 0.0076, 0.3339, 0.6075], ["Ga", 0.1663, 0.6652, 0.5642], ["Ga", 0.334, 0.9996, 0.5644], ["Ga", 0.1656, 0.1664, 0.5652], ["Ga", 0.3329, 0.4998, 0.5651], ["Ga", 0.5007, 0.8336, 0.5647], ["Ga", 0.5002, 0.3342, 0.5648], ["Ga", 0.6672, 0.667, 0.5652], ["Ga", 0.8338, 0.9986, 0.5645], ["Ga", 0.6669, 0.1664, 0.5643], ["Ga", 0.8345, 0.5005, 0.5648], ["Ga", 0.9989, 0.8329, 0.5646], ["Ga", 0.002, 0.3343, 0.5647], ["N", 0.0, 0.5, 0.5505], ["N", 0.1667, 0.8333, 0.5505], ["N", 0.0, 0.0, 0.5505], ["N", 0.1667, 0.3333, 0.5505], ["N", 0.3333, 0.6667, 0.5505], ["N", 0.3333, 0.1667, 0.5505], ["N", 0.5, 0.5, 0.5505], ["N", 0.6667, 0.8333, 0.5505], ["N", 0.5, 0.0, 0.5505], ["N", 0.6667, 0.3333, 0.5505], ["N", 0.8333, 0.6667, 0.5505], ["N", 0.8333, 0.1667, 0.5505], ["Ga", 0.0, 0.5, 0.5071], ["Ga", 0.1667, 0.8333, 0.5071], ["Ga", 0.0, 0.0, 0.5071], ["Ga", 0.1667, 0.3333, 0.5071], ["Ga", 0.3333, 0.6667, 0.5071], ["Ga", 0.3333, 0.1667, 0.5071], ["Ga", 0.5, 0.5, 0.5071], ["Ga", 0.6667, 0.8333, 0.5071], ["Ga", 0.5, 0.0, 0.5071], ["Ga", 0.6667, 0.3333, 0.5071], ["Ga", 0.8333, 0.6667, 0.5071], ["Ga", 0.8333, 0.1667, 0.5071], ["N", 0.1667, 0.6667, 0.4929], ["N", 0.3333, 1.0, 0.4929], ["N", 0.1667, 0.1667, 0.4929], ["N", 0.3333, 0.5, 0.4929], ["N", 0.5, 0.8333, 0.4929], ["N", 0.5, 0.3333, 0.4929], ["N", 0.6667, 0.6667, 0.4929], ["N", 0.8333, 1.0, 0.4929], ["N", 0.6667, 0.1667, 0.4929], ["N", 0.8333, 0.5, 0.4929], ["N", 0.0, 0.8333, 0.4929], ["N", 1.0, 0.3333, 0.4929], ["Ga", 0.1667, 0.6667, 0.4495], ["Ga", 0.3333, 1.0, 0.4495], ["Ga", 0.1667, 0.1667, 0.4495], ["Ga", 0.3333, 0.5, 0.4495], ["Ga", 0.5, 0.8333, 0.4495], ["Ga", 0.5, 0.3333, 0.4495], ["Ga", 0.6667, 0.6667, 0.4495], ["Ga", 0.8333, 1.0, 0.4495], ["Ga", 0.6667, 0.1667, 0.4495], ["Ga", 0.8333, 0.5, 0.4495], ["Ga", 0.0, 0.8333, 0.4495], ["Ga", 1.0, 0.3333, 0.4495], ["N", 0.0, 0.5, 0.4353], ["N", 0.1667, 0.8333, 0.4353], ["N", 0.0, 0.0, 0.4353], ["N", 0.1667, 0.3333, 0.4353], ["N", 0.3333, 0.6667, 0.4353], ["N", 0.3333, 0.1667, 0.4353], ["N", 0.5, 0.5, 0.4353], ["N", 0.6667, 0.8333, 0.4353], ["N", 0.5, 0.0, 0.4353], ["N", 0.6667, 0.3333, 0.4353], ["N", 0.8333, 0.6667, 0.4353], ["N", 0.8333, 0.1667, 0.4353], ["Ga", 0.0, 0.5, 0.3919], ["Ga", 0.1667, 0.8333, 0.3919], ["Ga", 0.0, 0.0, 0.3919], ["Ga", 0.1667, 0.3333, 0.3919], ["Ga", 0.3333, 0.6667, 0.3919], ["Ga", 0.3333, 0.1667, 0.3919], ["Ga", 0.5, 0.5, 0.3919], ["Ga", 0.6667, 0.8333, 0.3919], ["Ga", 0.5, 0.0, 0.3919], ["Ga", 0.6667, 0.3333, 0.3919], ["Ga", 0.8333, 0.6667, 0.3919], ["Ga", 0.8333, 0.1667, 0.3919], ["N", 0.1667, 0.6667, 0.3777], ["N", 0.3333, 1.0, 0.3777], ["N", 0.1667, 0.1667, 0.3777], ["N", 0.3333, 0.5, 0.3777], ["N", 0.5, 0.8333, 0.3777], ["N", 0.5, 0.3333, 0.3777], ["N", 0.6667, 0.6667, 0.3777], ["N", 0.8333, 1.0, 0.3777], ["N", 0.6667, 0.1667, 0.3777], ["N", 0.8333, 0.5, 0.3777], ["N", 0.0, 0.8333, 0.3777], ["N", 1.0, 0.3333, 0.3777], ["H", 0.3333, 1.0, 0.355], ["H", 0.1667, 0.1667, 0.355], ["H", 0.3333, 0.5, 0.355], ["H", 0.5, 0.8333, 0.355], ["H", 0.6667, 0.6667, 0.355], ["H", 0.6667, 0.1667, 0.355], ["H", 0.8333, 0.5, 0.355], ["H", 0.0, 0.8333, 0.355], ["H", 1.0, 0.3333, 0.355], ["Ga", 0.9933, 0.497, 0.9983], ["Ga", 0.163, 0.8363, 1.0], ["Ga", 0.9979, 0.0035, 0.0009], ["Ga", 0.1652, 0.3367, 0.9988], ["Ga", 0.3326, 0.6708, 0.0088], ["Ga", 0.3319, 0.1697, 0.9991], ["Ga", 0.5009, 0.5039, 0.9998], ["Ga", 0.67, 0.8339, 0.0018], ["Ga", 0.4924, 0.998, 0.9993], ["Ga", 0.6658, 0.3347, 0.0017], ["Ga", 0.8325, 0.6659, 0.9999], ["Ga", 0.8282, 0.1642, 0.9987], ["N", 0.1623, 0.6666, 0.0137], ["N", 0.33, 0.0024, 0.0142], ["N", 0.1684, 0.1728, 0.0142], ["N", 0.3327, 0.5022, 0.0144], ["N", 0.5015, 0.8357, 0.0154], ["N", 0.4971, 0.3356, 0.0141], ["N", 0.6659, 0.6659, 0.015], ["N", 0.8323, 0.0034, 0.0151], ["N", 0.6622, 0.1636, 0.0139], ["N", 0.8327, 0.5007, 0.0152], ["N", 0.9968, 0.8353, 0.0147], ["N", 0.9962, 0.3321, 0.0132], ["Ga", 0.1632, 0.6664, 0.058], ["Ga", 0.3331, 0.0009, 0.0572], ["Ga", 0.1673, 0.1675, 0.0572], ["Ga", 0.3333, 0.4979, 0.0583], ["Ga", 0.5025, 0.8359, 0.0587], ["Ga", 0.4993, 0.3332, 0.0573], ["Ga", 0.6671, 0.6662, 0.0577], ["Ga", 0.834, 0.0014, 0.0578], ["Ga", 0.6666, 0.1661, 0.0571], ["Ga", 0.8333, 0.5004, 0.0576], ["Ga", 0.9989, 0.8335, 0.0574], ["Ga", 0.999, 0.3328, 0.0567], ["N", 0.0, 0.5, 0.0718], ["N", 0.1667, 0.8333, 0.0718], ["N", 0.0, 0.0, 0.0718], ["N", 0.1667, 0.3333, 0.0718], ["N", 0.3333, 0.6667, 0.0718], ["N", 0.3333, 0.1667, 0.0718], ["N", 0.5, 0.5, 0.0718], ["N", 0.6667, 0.8333, 0.0718], ["N", 0.5, 0.0, 0.0718], ["N", 0.6667, 0.3333, 0.0718], ["N", 0.8333, 0.6667, 0.0718], ["N", 0.8333, 0.1667, 0.0718], ["Ga", 0.0, 0.5, 0.1152], ["Ga", 0.1667, 0.8333, 0.1152], ["Ga", 0.0, 0.0, 0.1152], ["Ga", 0.1667, 0.3333, 0.1152], ["Ga", 0.3333, 0.6667, 0.1152], ["Ga", 0.3333, 0.1667, 0.1152], ["Ga", 0.5, 0.5, 0.1152], ["Ga", 0.6667, 0.8333, 0.1152], ["Ga", 0.5, 0.0, 0.1152], ["Ga", 0.6667, 0.3333, 0.1152], ["Ga", 0.8333, 0.6667, 0.1152], ["Ga", 0.8333, 0.1667, 0.1152], ["N", 0.1667, 0.6667, 0.1294], ["N", 0.3333, 1.0, 0.1294], ["N", 0.1667, 0.1667, 0.1294], ["N", 0.3333, 0.5, 0.1294], ["N", 0.5, 0.8333, 0.1294], ["N", 0.5, 0.3333, 0.1294], ["N", 0.6667, 0.6667, 0.1294], ["N", 0.8333, 1.0, 0.1294], ["N", 0.6667, 0.1667, 0.1294], ["N", 0.8333, 0.5, 0.1294], ["N", 0.0, 0.8333, 0.1294], ["N", 1.0, 0.3333, 0.1294], ["Ga", 0.1667, 0.6667, 0.1728], ["Ga", 0.3333, 1.0, 0.1728], ["Ga", 0.1667, 0.1667, 0.1728], ["Ga", 0.3333, 0.5, 0.1728], ["Ga", 0.5, 0.8333, 0.1728], ["Ga", 0.5, 0.3333, 0.1728], ["Ga", 0.6667, 0.6667, 0.1728], ["Ga", 0.8333, 1.0, 0.1728], ["Ga", 0.6667, 0.1667, 0.1728], ["Ga", 0.8333, 0.5, 0.1728], ["Ga", 0.0, 0.8333, 0.1728], ["Ga", 1.0, 0.3333, 0.1728], ["N", 0.0, 0.5, 0.187], ["N", 0.1667, 0.8333, 0.187], ["N", 0.0, 0.0, 0.187], ["N", 0.1667, 0.3333, 0.187], ["N", 0.3333, 0.6667, 0.187], ["N", 0.3333, 0.1667, 0.187], ["N", 0.5, 0.5, 0.187], ["N", 0.6667, 0.8333, 0.187], ["N", 0.5, 0.0, 0.187], ["N", 0.6667, 0.3333, 0.187], ["N", 0.8333, 0.6667, 0.187], ["N", 0.8333, 0.1667, 0.187], ["Ga", 0.0, 0.5, 0.2304], ["Ga", 0.1667, 0.8333, 0.2304], ["Ga", 0.0, 0.0, 0.2304], ["Ga", 0.1667, 0.3333, 0.2304], ["Ga", 0.3333, 0.6667, 0.2304], ["Ga", 0.3333, 0.1667, 0.2304], ["Ga", 0.5, 0.5, 0.2304], ["Ga", 0.6667, 0.8333, 0.2304], ["Ga", 0.5, 0.0, 0.2304], ["Ga", 0.6667, 0.3333, 0.2304], ["Ga", 0.8333, 0.6667, 0.2304], ["Ga", 0.8333, 0.1667, 0.2304], ["N", 0.1667, 0.6667, 0.2446], ["N", 0.3333, 1.0, 0.2446], ["N", 0.1667, 0.1667, 0.2446], ["N", 0.3333, 0.5, 0.2446], ["N", 0.5, 0.8333, 0.2446], ["N", 0.5, 0.3333, 0.2446], ["N", 0.6667, 0.6667, 0.2446], ["N", 0.8333, 1.0, 0.2446], ["N", 0.6667, 0.1667, 0.2446], ["N", 0.8333, 0.5, 0.2446], ["N", 0.0, 0.8333, 0.2446], ["N", 1.0, 0.3333, 0.2446], ["H", 0.3333, 1.0, 0.2672], ["H", 0.1667, 0.1667, 0.2672], ["H", 0.3333, 0.5, 0.2672], ["H", 0.5, 0.8333, 0.2672], ["H", 0.6667, 0.6667, 0.2672], ["H", 0.6667, 0.1667, 0.2672], ["H", 0.8333, 0.5, 0.2672], ["H", 0.0, 0.8333, 0.2672], ["H", 1.0, 0.3333, 0.2672], ["O", 0.0532, 0.005, 0.8326], ["O", 0.4235, 0.2604, 0.7793], ["Tm", 0.0009, 0.3084, 0.6889], ["O", 0.0051, 0.655, 0.7799], ["Tm", 0.4822, 0.4433, 0.7507], ["O", 0.1087, 0.5144, 0.8403], ["O", 0.1453, 0.8364, 0.96], ["O", 0.5045, 0.029, 0.7624], ["O", 0.7622, 0.3516, 0.7784], ["O", 0.8863, 0.138, 0.7765], ["O", 0.9733, 0.495, 0.9582], ["Tm", 0.0344, 0.8306, 0.8065], ["O", 0.6456, 0.8422, 0.7923], ["O", 0.1337, 0.1031, 0.77], ["Tm", 0.8332, 0.6324, 0.7524], ["Tm", 0.6028, 0.3437, 0.8075], ["O", 0.9885, 0.468, 0.663], ["Tm", 0.6154, 0.1704, 0.864], ["O", 0.7662, 0.8598, 0.8519], ["Tm", 0.8121, 0.0091, 0.8161], ["O", 0.6641, 0.4863, 0.7161], ["O", 0.6577, 0.3301, 0.9616], ["Tm", 0.0762, 0.461, 0.8843], ["O", 0.3332, 0.1751, 0.9573], ["O", 0.2511, 0.9614, 0.7946], ["O", 0.4959, 0.5138, 0.6649], ["Tm", 0.1728, 0.1388, 0.6896], ["O", 0.9157, 0.2593, 0.901], ["O", 0.1457, 0.4529, 0.7215], ["Tm", 0.6247, 0.9631, 0.9367], ["O", 0.5449, 0.996, 0.8955], ["Tm", 0.3142, 0.8426, 0.8959], ["Tm", 0.4214, 0.9389, 0.8091], ["Tm", 0.278, 0.5455, 0.8109], ["O", 0.9173, 0.5074, 0.8992], ["O", 0.054, 0.0661, 0.9031], ["Y", 0.1206, 0.2986, 0.7587], ["Tm", 0.3311, 0.557, 0.694], ["O", 0.5235, 0.7465, 0.9116], ["Tm", 0.2544, 0.1582, 0.8147], ["O", 0.4542, 0.1529, 0.8345], ["Tm", 0.0202, 0.198, 0.9316], ["O", 0.3333, 0.7409, 0.7213], ["O", 0.1393, 0.8688, 0.8988], ["Tm", 0.6786, 0.6821, 0.9322], ["O", 0.8259, 0.6578, 0.9597], ["O", 0.762, 0.3623, 0.8423], ["O", 0.8439, 0.715, 0.9023], ["Tm", 0.5008, 0.3378, 0.6827], ["O", 0.21, 0.6403, 0.9142], ["O", 0.331, 0.7363, 0.7845], ["O", 0.1884, 0.3352, 0.666], ["Tm", 0.7528, 0.5191, 0.8747], ["Tm", 0.8287, 0.4599, 0.6908], ["Tm", 0.7274, 0.1709, 0.7546], ["O", 0.0111, 0.0345, 0.9613], ["O", 0.4717, 0.6378, 0.8397], ["Tm", 0.811, 0.3332, 0.9309], ["O", 0.6525, 0.5384, 0.7813], ["O", 0.4662, 0.9536, 0.9602], ["O", 0.1508, 0.8019, 0.659], ["Tm", 0.3315, 0.5498, 0.932], ["O", 0.2696, 0.3463, 0.8296], ["O", 0.6481, 0.0336, 0.8339], ["Tm", 0.3113, 0.0766, 0.7528], ["O", 0.6722, 0.8431, 0.664], ["Tm", 0.1576, 0.0083, 0.9362], ["O", 0.8631, 0.1528, 0.6588], ["Tm", 0.9955, 0.6732, 0.9311], ["O", 0.3366, 0.6914, 0.6618], ["O", 0.5178, 0.0083, 0.6634], ["O", 0.3545, 0.2692, 0.7199], ["Tm", 0.6843, 0.6822, 0.8171], ["Tm", 0.5077, 0.799, 0.7533], ["Y", 0.3266, 0.8677, 0.6856], ["O", 0.0818, 0.4505, 0.7816], ["O", 0.6643, 0.3315, 0.6612], ["Tm", 0.8939, 0.9749, 0.7481], ["O", 0.6774, 0.8346, 0.9617], ["Tm", 0.1469, 0.6207, 0.7498], ["O", 0.6345, 0.3024, 0.9015], ["Y", 0.561, 0.8343, 0.8646], ["O", 0.0136, 0.9751, 0.6637], ["O", 0.797, 0.2572, 0.7109], ["Y", 0.939, 0.4766, 0.8108], ["Tm", 0.4131, 0.4543, 0.8641], ["O", 0.8882, 0.686, 0.8389], ["O", 0.0174, 0.1526, 0.7179], ["O", 0.4964, 0.5115, 0.9586], ["Tm", 0.6964, 0.0297, 0.6854], ["O", 0.3388, 0.1638, 0.6611], ["O", 0.5952, 0.4809, 0.8407], ["Tm", 0.9667, 0.8913, 0.8736], ["O", 0.1768, 0.3707, 0.9586], ["O", 0.8508, 0.7948, 0.7208], ["Tm", 0.0101, 0.8055, 0.6897], ["O", 0.869, 0.8172, 0.782], ["O", 0.2036, 0.9645, 0.712], ["Tm", 0.5108, 0.3372, 0.9348], ["O", 0.6971, 0.964, 0.7305], ["O", 0.3597, 0.8277, 0.8516], ["O", 0.2455, 0.4155, 0.8972], ["O", 0.8267, 0.6462, 0.6645], ["O", 0.8155, 0.1552, 0.9567], ["O", 0.5593, 0.5003, 0.9018], ["Tm", 0.6756, 0.686, 0.6905], ["O", 0.3304, 0.4727, 0.7706], ["O", 0.9837, 0.628, 0.7195], ["O", 0.5135, 0.6346, 0.7235]]}, "definitions": "The barrier for holes is the channel's valence edge less the insulator's, and that for electrons is the insulator's conduction edge less the channel's. By our own rule, the glass's valence edge passes over one filled level for every 20 anions, which in oxides usually puts it 0.2 to 0.7 eV under the highest, and with nitrogen can put it further. Its conduction edge passes over up to as many empty levels that are spread over fewer than ten atoms.", "run_times": ["r²SCAN and HSE06 on the channel's crystal in our DFT code (4 atoms): 11 s on 16 vCPUs (Intel Xeon).", "melt, quench and vibrations of the glass with PET-MAD, 6 runs (100 atoms): 1,523 to 2,449 s each on 4 vCPUs (AMD EPYC).", "r²SCAN relaxation of the glass in our DFT code, 6 runs (100 atoms): 182 to 982 s each on 16 vCPUs (AMD EPYC, Intel Xeon).", "levels of the glass in our DFT code, once with HSE06 and twice with dielectric-dependent PBE0, 6 runs (100 atoms): 306 to 554 s each on 16 vCPUs (AMD EPYC, Intel Xeon).", "melt and quench of the insulator on the channel with PET-MAD, 10 runs (277 atoms): 786 to 2,407 s each on 16 vCPUs (AMD EPYC, Intel Xeon).", "r²SCAN relaxation of the stack in our DFT code, 10 runs (367 atoms): 420 to 1,184 s each on 16 vCPUs (AMD EPYC, Intel Xeon)."]}